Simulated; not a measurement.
{"formula": "KCdAcCl6", "space_group": "P-31c", "property": "Bader charges", "method": {"name": "r²SCAN+rVV10, with Bader's analysis of the density", "program": "our DFT code", "known_error": "In our tests on over 100 crystals, our DFT code's and VASP's mean charges of an element differed by 0.01 e in the median, and by about 0.3 e at most, in perchlorates, where our DFT code's match a calculation with all the electrons."}, "notes": ["A Bader charge is not an oxidation state: in a salt it's usually smaller, and in an alloy it also counts how the atoms share the space.", "Our own script averages the atoms' charges, and gives any maximum of the density on a bond between two like atoms of a non-metal or metalloid to those atoms.", "The values leave out spin–orbit coupling.", "The remaining notes are on the crystal's structure and ground state.", "The gap of a halide in r²SCAN+rVV10 is typically 25 to 35% too narrow, by our tests."], "structure": {"cell": {"a": 7.182, "c": 12.804}, "sites": [["K", "2b", 0, 0, 0], ["Cd", "2c", "1/3", "2/3", 0.25], ["Ac", "2d", "2/3", "1/3", 0.25], ["Cl", "12i", 0.027, 0.3749, 0.1304]], "relaxed_in": "r²SCAN+rVV10", "starting_structure": "a calculated one from the Alexandria database"}, "values": {"mean_charges_e": {"K": 0.87, "Cd": 1.23, "Ac": 2.28, "Cl": -0.73}, "mean_basin_volumes_Å3": {"K": 21.6, "Cd": 15.8, "Ac": 24.9, "Cl": 36.1}}, "ground_state": {"method": "r²SCAN+rVV10", "program": "our DFT code", "energy_above_hull_meV_per_atom": 107, "magnetic_order": "none"}, "notes_on_the_results": {"notes": ["The basins leave out 2% of the cell, where the density is under 0.001 electrons per bohr³."]}, "run_times": {"this_property": ["Our DFT code, r²SCAN+rVV10 single point with Bader charges (18 atoms, 75 k-points): 26 s on 16 vCPUs (Intel Xeon)."]}}